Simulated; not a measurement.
{"formula": "MgZrPt6", "space_group": "P4/mmm", "property": "optical response and colour of a metal", "method": {"name": "r²SCAN", "program": "dft", "known_error": "In our tests on 21 metals, its reflectance near 633 nm missed the measured one by 4 percentage points in the median, but by 19 to 28 in copper, TiN and AuAl₂, and in an earlier test by 38 in VN."}, "notes": ["The spectrum is that of independent particles, without local fields or spin–orbit coupling. The free electrons' damping isn't calculated, but taken as 0.1 eV. The transitions between bands are smeared by 0.1 eV, and their lifetimes, which would smooth peaks and dips, are left out.", "A reflectance is a flat surface's at normal incidence, and the colour is that of its mirror reflection in daylight. They and ε are means over polarisations. The film is free-standing and has that mean ε, and the sunlight is AM1.5G. The sphere is far smaller than the wavelength, and a value for a range is a mean over photon energy.", "The lowest plasmon is taken as the first energy at which ε₁ rises through zero with an ε₂ under 2, or under 5 if that zero is sharp. The strongest peak of energy loss can lie far higher. Over 8 eV ε₁ often grazes zero, so the plasmon can be many eV wide, and another zero could have counted. Its energy hasn't been tested against measurement."], "structure": {"cell": {"a": 3.988, "c": 7.893}, "sites": [["Mg", "1a", 0, 0, 0], ["Zr", "1b", 0, 0, 0.5], ["Pt", "1c", 0.5, 0.5, 0], ["Pt", "1d", 0.5, 0.5, 0.5], ["Pt", "4i", 0, 0.5, 0.2472]], "relaxed_in": "r²SCAN", "starting_structure": "a calculated one from the Alexandria database"}, "values": {"unscreened_plasma_energy_of_free_electrons_eV": 4.54, "least_unscreened_plasma_energy_over_polarisations_eV": 4.03, "polarisation_of_plasmon_and_onset": "across c", "lowest_plasmon_eV": 21.24, "interband_onset_eV": null, "reflectance_percent": {"450 nm": 67, "550 nm": 56, "633 nm": 56, "650 nm": 56}, "permittivity_at_633_nm": {"ε1": 8.6, "ε2": 29}, "interband_ε2": {"0.5 eV": 24, "0.75 eV": 31, "1 eV": 33, "1.25 eV": 29, "1.5 eV": 28, "2 eV": 28, "3 eV": 21, "5 eV": 8.9}, "colour_CIELAB": {"L*": 80, "a*": 2, "b*": -8, "C*": 8}, "sunlight_absorbed_by_an_opaque_piece_percent": 41, "daylight_through_a_10_nm_film_percent": 14, "width_of_hyperbolic_range_eV": 0.0, "absorption_of_a_small_sphere_in_water_um2_per_um3": {"400 to 700 nm": 8.3, "700 to 1350 nm": 3.9}, "mean_interband_ε2_from_800_to_2500_nm": 29}, "ground_state": {"method": "r²SCAN", "program": "dft", "energy_above_hull_meV_per_atom": 0, "magnetic_order": "none"}, "notes_on_the_results": {"notes": ["The free electrons' plasma energy is 4.54 eV (4.8 across c and 4.0 along c). The plasmon is given for light polarised across c, where the crystal conducts best. That polarisation's ε₁ first rises through zero at 0.88 eV, but with an ε₂ of 27 that is too damped to count as a plasmon. The lowest zero that is sharp, or has little loss, is the plasmon at 21.24 eV.", "Up to 8 eV, the mean ε₂ of the transitions between bands has local peaks of 33 at 1.0 eV and 38 at 2.5 eV. For light polarised across c, the ε₂ of the transitions between bands is already over 1 at 0.3 eV, the lowest energy that is looked at, so no onset is given. A clear window, in which it stays under 1 just above the plasmon, is looked for only where the plasmon lies under 5 eV.", "The absorption of a small sphere of it in water has no strong, clear peak between 0.5 and 5 eV, but rises to 59 μm² per μm³ by 5 eV. The sphere's plasmon needs ε₁ near −3.5 and a small ε₂.", "From 0.57 eV to 0.87 eV, ε₁ is negative for one polarisation and positive for another, and that is the widest of several such stretches. But to count as hyperbolic it has to be larger in size than ε₂ in both, and no such range is 0.05 eV wide. Within that stretch it comes nearest at 0.70 eV, where ε is −12 + 33i across c and 15 + 42i along c."]}, "run_times": {"this_property": ["r²SCAN single point with independent-particle optics (8 atoms, 486 k-points, 140 bands, k·p interpolation between the k-points): 94 s on 4 vCPUs (AMD EPYC)."]}}